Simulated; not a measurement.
{"subject": "Segregation of Zn in place of Al to the Σ3 (111)[1-10] symmetric tilt boundary of NiAl (CsCl type)", "series": ["Guests in place of Al at the Σ3 (111)[1-10] symmetric tilt boundary of NiAl (CsCl type), in which the guest changes", "Zn in place of Al at the grain boundaries of NiAl (CsCl type), in which the boundary changes"], "method": "Plane-wave PAW r²SCAN, at a cutoff of 480 eV, with no spin–orbit coupling, zero-point energy or entropy. The periodic cell has 128 sites and one guest for every 0.57 nm² of the boundary, 8.1 Å from its images. Its size is fixed, and its second boundary, whose atoms are held, is 13.6 Å away. The learned potential PET-MAD proposed forms at the boundary from 30 starts. r²SCAN relaxed 3 of those forms, mostly the likeliest to be lowest. The perfect crystal, in a cell of 128 sites, was searched likewise. Throughout, the perfect crystal included, the guest replaces one Al atom. It may prefer another sort of site, which isn't compared here. A guest beside a vacancy wasn't tried, and a large one may lie lower there. Relaxations ran to 0.015 eV/Å, looser than the program's default, on 6 k-points with a Gaussian smearing of 0.25 eV. Each energy is a single point on 35 k-points, at a smearing of 0.15 eV, with a search for lower electronic states, extrapolated to no smearing. In those the program solves a few k-points and interpolates to the rest, which isn't its default, and the search's trials take a coarser mesh. The other cells' meshes are about as dense. The other methods are such single points on r²SCAN's lowest structures, scaled to their own volume of NiAl: PBEsol (360 eV, lengths × 0.9993) and RPBE (360 eV, lengths × 1.0186). Neighbours are an element's atoms up to 1.25 times as far as its nearest. A segregation energy is a form's energy less that of the guest's lowest form in the perfect crystal, so a negative one means that the boundary binds it. Whether the guest would dissolve or precipitate isn't tested.", "known_errors": "In our tests on 6 cases in conducting compounds, twice the area moved the lowest segregation energy by 0.03 eV on average (3% of the mean size, and at most 0.05 eV), and the change in the work of separation by 0.02 eV on average (2% of the mean size, and at most 0.03 eV). Harder searches on other potentials found a form over 0.05 eV lower, in the bulk or at the boundary, in 1 of 20 random cases, and on the faces in 1 of 20. The wider cells were of NiAl, RuAl and TiN, the searches were in those, ZrN and TaN, and neither had a silicide or an antisite.", "lab_check": "Too few measurements could be compared to pass or fail our segregation energies in conducting compounds. Against the only one, a loosely measured free energy in NiAl, r²SCAN bound the guest too strongly, by 438% of the measured size.", "clean_boundary": {"method": "r²SCAN", "crystal": "CsCl type", "sigma": 3, "disorientation_deg": 60.0, "energy_J_m2": 0.834, "excess_volume_A": 0.34, "work_of_separation_J_m2": 3.69, "roomiest_hole_radius_A": 1.94, "roomiest_hole_radius_in_the_bulk_A": 1.6, "repeat_in_coincidence_cells": 1, "found_by": "A search of 665 trials on interatomic potentials, ranked by the learned PET-MAD, varied the grains' slide, the boundary's number of atoms and its repeat, at the crystal's composition. r²SCAN relaxed the lowest candidates, and this is the lowest of those that ended soundly, or the simplest that ties with it."}, "in_the_perfect_crystal": [{"form": "in place of Al", "r²SCAN": {"site_without_the_guest": {"neighbours": "8 Ni at a mean 2.48 Å and 6 Al at a mean 2.86 Å", "Voronoi_volume_A3": 11.7}, "guest_to_neighbours_A": {"Ni": [2.5, 2.5, 2.5, 2.5, 2.5, 2.5, 2.5, 2.5], "Al": [2.85, 2.85, 2.85, 2.85, 2.85, 2.85]}, "guest_Voronoi_volume_A3": 11.9, "largest_move_of_the_host_A": 0.02, "guest_Bader_charge_e": 0.15}}], "at_the_boundary": [{"form": "in place of Al, 3.5 Å from the plane (the tightest site)", "such_places_per_nm2": 14.08, "r²SCAN": {"site_without_the_guest": {"neighbours": "8 Ni at a mean 2.47 Å and 6 Al at a mean 2.88 Å", "Voronoi_volume_A3": 11.6}, "guest_to_neighbours_A": {"Ni": [2.37, 2.46, 2.47, 2.47, 2.47, 2.54, 2.55, 2.55], "Al": [2.8, 2.8, 2.8, 2.94, 2.94, 2.95]}, "guest_Voronoi_volume_A3": 11.8, "largest_move_of_the_host_A": 0.04, "guest_Bader_charge_e": 0.13, "segregation_energy_eV": 0.01}}, {"form": "in place of Al, 1.8 Å from the plane", "such_places_per_nm2": 14.08, "r²SCAN": {"site_without_the_guest": {"neighbours": "7 Ni at a mean 2.46 Å and 7 Al at a mean 3.01 Å", "Voronoi_volume_A3": 12.8}, "guest_to_neighbours_A": {"Ni": [2.43, 2.43, 2.43, 2.5, 2.5, 2.5, 2.55], "Al": [2.9, 2.91, 2.91, 2.93, 2.93, 2.94, 3.5]}, "guest_Voronoi_volume_A3": 13.0, "largest_move_of_the_host_A": 0.04, "guest_Bader_charge_e": 0.19, "segregation_energy_eV": 0.01}}, {"form": "in place of Al, on the plane (the roomiest site)", "such_places_per_nm2": 7.04, "r²SCAN": {"site_without_the_guest": {"neighbours": "8 Ni at a mean 2.61 Å and 6 Al at a mean 2.93 Å", "Voronoi_volume_A3": 14.0}, "guest_to_neighbours_A": {"Ni": [2.6, 2.6, 2.64, 2.64, 2.64, 2.64, 2.65, 2.65], "Al": [2.9, 2.9, 2.9, 2.9, 2.9, 2.9]}, "guest_Voronoi_volume_A3": 14.0, "largest_move_of_the_host_A": 0.04, "guest_Bader_charge_e": 0.21, "segregation_energy_eV": 0.05}}], "lowest_form": {"segregation_energy_eV": {"r²SCAN": 0.01, "PBEsol": 0.01, "RPBE": 0.03}, "agreement": "In r²SCAN, PBEsol and RPBE the value is within 0.05 eV of zero."}, "cohesion": {"method": "The cell is parted at the weakest cut that was found for the clean boundary (others may be as weak) by 13 Å of vacuum, with a dipole correction, and relaxed. The change in the work of separation is the guest's energy on the faces less that in its lowest form at the boundary (Rice and Wang's measure), so a positive one strengthens it and a negative one embrittles it. This is ideal brittle parting, with no plasticity, and it matters only as far as the guest gathers there. r²SCAN relaxed 4 of the potential's forms on the faces.", "lab_check": "Too few measurements could be compared to pass or fail our changes to cohesion in conducting compounds. r²SCAN had the right sign for 0 of 2 guests that mechanical tests find to strengthen NiAl's boundaries, or for 2 of 2 with the guest left where the cut finds it. No other compound was checked.", "doubts": ["Some of these results are doubtful; see the notes after them."], "with_the_guest_in_its_lowest_form_on_or_just_under_either_face": {"form": "in place of Al, in the outermost plane of a face that ends in Al", "r²SCAN": {"site_without_the_guest": {"neighbours": "4 Ni at a mean 2.48 Å and 3 Al at a mean 2.79 Å"}, "guest_to_neighbours_A": {"Ni": [2.43, 2.52, 2.52, 2.52], "Al": [2.76, 2.76, 2.76]}, "largest_move_of_the_host_A": 0.06, "guest_Bader_charge_e": 0.14, "change_in_work_function_eV": 0.01, "segregation_energy_eV": -0.34}, "change_in_work_of_separation_eV_per_guest": {"r²SCAN": -0.35, "PBEsol": -0.31, "RPBE": -0.49}, "at_this_coverage": {"r²SCAN": {"J_m2": -0.1, "percent_of_the_clean_work": -2.7}}, "agreement": "The methods agree on the sign. In r²SCAN, PBEsol and RPBE it lowers the work of separation of the boundary. They span 0.18 eV, or 37% of the largest."}, "with_the_guest_left_where_that_cut_finds_it": "That cut misses the guest, which stays 3.3 Å under a face.", "notes_on_the_results": {"doubts": ["So its faces are metastable, and the value of a guest that disturbs them is unsure by up to about 0.7 eV."]}}, "structure": {"about": "The lowest form at the boundary, relaxed in r²SCAN, in Å, from the guest outwards. The boundary is normal to z.", "cell": [[8.1, 0.0, 0.0], [4.05, 7.015, 0.0], [0.0, 0.0, 27.127]], "atoms": "Zn 0.00 0.00 0.00; Ni 0.00 0.00 2.37; Ni 0.00 0.00 -2.46; Ni 2.04 1.18 -0.74; Ni 0.00 -2.36 -0.74; Ni -2.04 1.18 -0.74; Ni -2.03 -1.17 0.97; Ni 0.00 2.35 0.98; Ni 2.04 -1.17 0.98; Al 2.01 -1.16 -1.56; Al 0.00 2.33 -1.56; Al -2.02 -1.16 -1.56; Al 0.00 -2.33 1.79; Al -2.02 1.17 1.79; Al 2.03 1.17 1.79; Al 2.02 1.17 -3.23; Al -2.03 1.17 -3.23; Al 0.00 -2.34 -3.23; Al -2.03 -3.51 0.03; Al -4.05 0.00 0.03; Al -2.02 -1.17 3.55; Al 2.03 -1.17 3.55; Al 0.00 2.34 3.55; Ni 0.00 2.34 -4.03; Ni 2.02 -1.17 -4.03; Ni -2.03 -1.17 -4.03; Ni -2.02 -3.51 2.37; Ni -4.05 0.01 2.37; Ni 2.02 3.51 -2.42; Ni 4.05 0.00 -2.42; Ni 0.01 0.00 4.73; Ni -4.05 -2.34 -0.74; Ni 4.05 2.34 0.97; Al 0.00 0.00 -4.90; Al 4.05 2.34 -1.56; Al -4.05 -2.34 1.80; Al -4.05 -2.34 -3.22; Al -2.02 1.17 5.31; Al 0.00 -2.34 5.31; Al 2.03 1.17 5.31; Al 4.05 2.34 3.55; Ni 4.05 2.34 -4.04; Ni 2.02 1.17 -5.72; Ni -2.03 1.17 -5.72; Ni 0.00 -2.34 -5.72; Ni -4.04 0.00 4.73; Ni -2.02 -3.50 4.73; Al 2.02 3.51 -4.89; Al 4.05 0.00 -4.89; Ni -2.02 -1.17 6.13; Ni 2.03 -1.17 6.13; Ni 0.00 2.34 6.13; Al -0.01 2.34 -6.49; Al 2.02 -1.17 -6.49; Al -2.03 -1.17 -6.49; Al -6.07 -3.51 0.03; Al -4.05 -2.34 5.31; Al 0.00 0.00 7.07; Ni -4.05 -2.34 -5.72; Ni -6.07 -3.51 2.37; Ni 6.07 3.51 -2.42; Ni -0.01 0.00 -7.43; Ni 4.05 2.34 6.14; Al 4.04 2.33 -6.49; Al -2.02 -3.51 7.08; Al -4.05 0.00 7.08; Ni 2.02 1.17 7.84; Ni -2.03 1.17 7.84; Ni 0.00 -2.34 7.84; Ni 2.02 3.50 -7.43; Ni 4.04 0.00 -7.43; Ni -6.07 -3.50 4.73; Al 6.07 3.51 -4.89; Al 2.02 1.16 -8.25; Al -2.03 1.16 -8.25; Al -0.01 -2.34 -8.25; Al 2.02 -1.17 8.67; Al 0.00 2.34 8.67; Al -2.03 -1.17 8.67; Ni -4.05 -2.34 7.84; Ni -0.01 2.33 -8.83; Ni 2.02 -1.17 -8.83; Ni -2.03 -1.17 -8.83; Al -4.06 -2.34 -8.25; Ni 0.00 0.00 9.53; Al 4.05 2.34 8.67; Al -6.07 -3.51 7.08; Ni 4.04 2.33 -8.83; Al -0.01 0.00 -10.01; Ni 6.07 3.50 -7.43; Ni 2.02 3.51 9.53; Ni 4.05 0.00 9.53; Al 2.02 1.17 10.33; Al -2.03 1.17 10.33; Al 0.00 -2.34 10.33; Al 2.02 3.50 -10.01; Al 4.04 0.00 -10.01; Al -4.05 -2.34 10.33; Ni 0.00 2.34 11.14; Ni 2.02 -1.17 11.14; Ni -2.03 -1.17 11.14; Ni -0.01 2.33 -11.19; Ni 2.02 -1.17 -11.19; Ni -2.03 -1.17 -11.19; Ni 6.07 3.51 9.53; Al 2.02 1.16 -11.77; Al -2.03 1.16 -11.77; Al -0.01 -2.34 -11.77; Al 0.00 0.00 12.00; Ni 4.05 2.34 11.14; Ni 4.04 2.33 -11.19; Al 6.07 3.50 -10.01; Ni -0.01 0.00 -12.59; Al 2.02 3.51 12.00; Al 4.05 0.00 12.00; Al -4.06 -2.34 -11.77; Ni 2.02 1.17 12.83; Ni 0.00 -2.34 12.83; Ni -2.03 1.17 12.83; Ni 4.04 0.00 -12.59; Ni 2.02 3.50 -12.59; Ni -4.05 -2.34 12.83; Al 2.02 -1.17 -13.53; Al -0.01 2.33 -13.53; Al -2.03 -1.17 -13.53; Al 6.07 3.51 12.00; Al 4.04 2.34 -13.53; Ni 6.07 3.50 -12.59"}, "run_times": ["relaxations with the learned potential PET-MAD, which propose the guest's sites, 3 runs (128 atoms): 50 to 77 s each on 16 vCPUs (AMD EPYC).", "r²SCAN relaxation, 13 runs (128 atoms): 86 to 321 s each on 8 vCPUs (AMD EPYC, Intel Xeon).", "r²SCAN single point, with a search for lower electronic states, in the DFT code, 2 runs (128 atoms): 30 to 38 s each on one H200.", "PBEsol stresses of the perfect crystal, for its lattice, in the DFT code (2 atoms): 5 s on 16 vCPUs (AMD EPYC).", "PBEsol single point, with a search for lower electronic states, in the DFT code (128 atoms): 22 s on one H200.", "PBEsol single point, with a search for lower electronic states, in the DFT code, 6 runs (128 atoms): 56 to 815 s each on 16 vCPUs (AMD EPYC, Intel Xeon).", "RPBE stresses of the perfect crystal, for its lattice, in the DFT code (2 atoms): 7 s on 16 vCPUs (AMD EPYC).", "RPBE single point, with a search for lower electronic states, in the DFT code (128 atoms): 27 s on one H100.", "RPBE single point, with a search for lower electronic states, in the DFT code, 6 runs (128 atoms): 88 to 816 s each on 16 vCPUs (AMD EPYC, Intel Xeon).", "r²SCAN single point, with a search for lower electronic states, in the DFT code, 7 runs (128 atoms): 340 to 1,108 s each on 16 vCPUs (AMD EPYC, AMD EPYC 9755, Intel Xeon)."]}